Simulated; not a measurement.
{"formula": "Pd3P2S8", "space_group": "P-3m1", "property": "relaxed structure and ground state", "method": {"name": "r²SCAN", "program": "VASP 6.6.1", "in_general": "The crystal is relaxed with density functional theory in VASP, a plane-wave PAW code, using r²SCAN, a meta-GGA functional, with spin. DFT starts from a learned potential's guess (PET-MAD or PET-OMat) where that lies near the starting structure, and from the starting structure too where the guess goes far. A few collinear magnetic orders are tried wherever a moment survives, and the relaxation keeps the starting symmetry unless such an order lowers it. All this is at 0 K, for perfectly ordered crystals, without zero-point energy, spin–orbit coupling, a Hubbard U or long-range dispersion forces. VASP gives the energies, forces and stresses, and our own optimiser moves the atoms and the cell, with the stress corrected for the finite cutoff."}, "structure": {"cell": {"a": 7.055, "c": 7.317}, "sites": [["Pd", "3e", 0.5, 0, 0], ["P", "2d", "1/3", "2/3", 0.3256], ["S", "2d", "1/3", "2/3", 0.5862], ["S", "6i", 0.1834, 0.8166, 0.1806]], "relaxed_in": "r²SCAN", "starting_structure": "a measured one from the Crystallography Open Database", "before_relaxation": {"space_group": "P-3m1", "cell": {"a": 6.836, "c": 7.239}, "sites": [["Pd", "3e", 0.5, 0, 0], ["P", "2d", "1/3", "2/3", 0.3], ["S", "2d", "1/3", "2/3", 0.58], ["S", "6i", 0.174, 0.826, 0.177]]}}, "values": {"volume_Å3_per_atom": 24.26, "density_g_per_cm3": 3.36, "formation_energy_eV_per_atom": -0.4, "cohesive_energy_eV_per_atom": 3.67, "band_gap_eV": 1.76, "least_direct_gap_eV": 1.85, "magnetic_order": "none"}, "measured": ["Measured at an unlisted temperature: a = 6.836 Å and c = 7.239 Å (Bither et al., Journal of Solid State Chemistry 3, 300, 1971; COD 1527147). The relaxed volume is 7.7% larger. In the measured cell, the relaxed fractional coordinates put every atom within 0.19 Å of its measured place."], "notes_on_the_results": {"notes": ["Relaxed Pd₃P₂S₈: space group P-3m1, 13 atoms in the primitive cell, 24.26 Å³ per atom, 3.36 g/cm³", "Neighbours: Pd has 4 S at 2.35 Å [PdS₄ square, angles 85 to 95°]. P has 4 S (1 at 1.91 and 3 at 2.12 Å). S1 has 1 P at 1.91 Å. S2 has 1 P at 2.12 Å and 2 Pd at 2.35 Å. The shortest Pd–Pd distance is 3.53 Å.", "The strongest bonds, judged by their lengths, form layers, and the shortest contact between those is Pd–S at 3.65 Å.", "DFT ends in this structure both from the starting structure and from a learned potential's guess.", "Formation energy: −0.400 eV per atom, from fcc Pd (space group Fm-3m, ferromagnetic in r²SCAN, unlike the real metal; the moments lower it by about 10 meV per atom), black P (space group Cmce; measured enthalpies start from red P or else from white P, which lies higher) and orthorhombic S₈ (space group Fddd).", "Magnetism: no moments survive from a start with parallel spins.", "Band gap (r²SCAN): 1.76 eV, indirect, from A to K. The least direct gap is 1.85 eV, at K."]}, "run_times": {"this_calculation": ["VASP, r²SCAN single point, 2 runs (13 atoms, 18 k-points, spin-polarised, light settings): 1.9 to 2.0 min each on 4 vCPUs (AMD EPYC).", "The learned potential PET-OMat, finite-difference Hessian to precondition DFT's relaxation, 3 runs (13 atoms): 8 to 10 s each on 4 vCPUs (AMD EPYC), summing to 26 s.", "VASP, r²SCAN relaxation, 2 runs (13 atoms, 18 k-points): 6.9 min (4 steps) and 8.1 min (7 steps) on 4 vCPUs (AMD EPYC).", "VASP, r²SCAN relaxation (13 atoms, 100 k-points, 3 steps): 4.1 min on 16 vCPUs (Intel Xeon).", "VASP, r²SCAN single point with band energies (13 atoms, 48 k-points, bands at 59 k-points): 2.9 min on 16 vCPUs (Intel Xeon).", "Together these used 3.2 vCPU-hours."]}}